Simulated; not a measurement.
{"property": "the formation energy and dipole of a step, from a vicinal face", "crystal": "WSi₂, in the C11b structure", "terrace": "(110)", "step": "the step along [1-10]", "vicinal_face": "(3 3 -2)", "PBEsol_sizes_ang": {"terraces' width": 11.73, "step's period": 4.53, "step's height": 2.27}, "series": ["The step along [1-10] on WSi₂(110), by the terraces' width", "The step along [1-10] between (110) terraces, on the (3 3 -2) faces of C11b crystals, by the crystal"], "method": "Plane-wave PAW DFT in VASP 6.6.1, in r²SCAN+rVV10, PBEsol, RPBE and LDA, with the datasets Si and W_sv (made for PBE), a cutoff of 400 eV and 0.3 eV of first-order Methfessel–Paxton smearing, from which the energies are extrapolated to none. In rVV10, b is 11.95. PBEsol relaxed the atoms, keeping their symmetry, until no force passed 0.009 eV/Å, with rough real-space projectors and 16 k-points in the whole zone. Each method's energy is a single point on that structure, stretched to the method's own bulk lattice, on 72 k-points in PBEsol and as dense a mesh in the others. Each slab's energy includes a small correction for the truncation of its Ewald sum. The runs have no spin. There is no spin–orbit, zero-point or thermal term. No reconstruction was tried, though some real faces and edges have one.", "definitions": "A vicinal face is a regular staircase of terraces and steps, each one layer high. The step's energy is the face's energy less that of its terraces, for each period or length of step, so it includes the steps' interaction at this spacing. The terraces' part is read from a straight line through the energies of relaxed flat slabs of 4 to 11 layers, whose single points have 625 k-points, at as many W atoms for the area projected on the terrace. That fit, and the mean that gives the terrace's work function, weight the thicker slabs more. The edge can end at different rows of atoms, and 3 such endings are given, from the lowest in PBEsol up. No edge with partly filled rows or swapped atoms was tried. An edge with more or less Si has an energy that depends on the chemical potentials. It's given midway between the limits that the pure elements set at 0 K, and at each limit, though other compounds may narrow that range. The dipole is the fall in the work function from the flat terrace's, times the face's area for each period of step and the vacuum's permittivity, and is positive with its positive end outward. Each slab was cut from the bulk crystal with a centre of inversion, so that its two faces are alike, and no atom is held. Lengths are in Å, and atoms are listed from the outermost in. Neighbours are those within 3.13 Å as cut. An atom's move and the mean change in its distances to them are from the slab as cut. Its d centre is the mean energy of its filled d states, relative to the Fermi level.", "known_errors": "This method missed our check against 13 measured step energies, some of which are free energies at high temperature. r²SCAN+rVV10's median error was 17% (PBEsol 11%, LDA 14%, RPBE 41%), within our mark of 20%, but only 61% of clearly different pairs came in the right order, where we asked for 80%. Its eight values on Cu, Ag, Pt and Pb were all within 20%, and two on TiN(100) within 31%. On Nb(110) it was five times the measured value, whose surface probably held oxygen. Its dipoles were 28% under the measured one on Cu(111), and 76% under on Pt(111). In PBEsol tests, steps' energies on Cu(111), Cu(100), Ru(0001), Mo(110) and Ir(111) stayed within ±1.5% in slabs 16 to 24 Å thick. Al's were up to 17% higher at 18 Å than at 24 Å with a denser k-mesh and wider smearing, and their dipoles were up to 3.5 times as large, or of the other sign. From 24 to 36 Å, four of Al's then stayed within ±3%, though their dipoles still moved by 10 to 28%. One on Ir(110) varied by ±9% from 18 to 30 Å, one on Pb(100) by ±10% from 18 to 24 Å, and one on Pb(111) by ±13% from 18 to 36 Å. On wide terraces of Cu and Ag, a k-mesh 1.7 times as dense each way moved them by 1 to 3%. Relaxing in each method moved those on Cu, Ru, Mo and TiN(100) by at most 0.5%. None of 13 steps found a lower structure when shaken in a cell twice as long.", "endings": [{"ending": "the first, in which the atom with fewest neighbours is Si, with 5, and each period has 1 more Si atom than the crystal and its terraces would have", "step_energy_meV_per_period": {"r²SCAN+rVV10": -18, "PBEsol": -109, "RPBE": -104, "LDA": -92}, "step_energy_meV_per_ang": {"r²SCAN+rVV10": -4.1, "PBEsol": -24.0, "RPBE": -22.7, "LDA": -20.5}, "agreement": "The methods agree on its sign, and their range is 112% of their mean.", "step_energy_at_the_W-rich_limit_meV_per_period": {"r²SCAN+rVV10": 228, "PBEsol": 227, "RPBE": 127, "LDA": 232}, "step_energy_at_the_Si-rich_limit_meV_per_period": {"r²SCAN+rVV10": -265, "PBEsol": -444, "RPBE": -335, "LDA": -417}, "changes_in_PBEsol's_energy_per_period_in_numerical_checks": {"a slab about 13 Å thick in place of 18": "+28 meV (25%)", "a k-mesh about 1.25 times as coarse each way": "+2 meV (2%)", "the two flat slabs of the nearest thicknesses in place of the line through all": "-18 meV (17%)"}, "trial_with_spin": "In r²SCAN+rVV10, on the relaxation's k-mesh and begun with 1 μB on each transition-metal atom, the thinner slab kept no moment over 0.05 μB.", "vicinal_face's_surface_energy_J_per_m2": {"r²SCAN+rVV10": 2.658, "PBEsol": 2.478, "RPBE": 2.063, "LDA": 2.538}, "vicinal_face's_work_function_eV": {"r²SCAN+rVV10": 4.37, "PBEsol": 4.4, "RPBE": 4.23, "LDA": 4.56}, "step_dipole_debye_per_period": {"r²SCAN+rVV10": -0.098, "PBEsol": -0.029, "RPBE": -0.096, "LDA": -0.004}, "change_in_PBEsol's_dipole_on_the_thinner_slab": "-0.009 debye (32%)", "in_PBEsol": {"missing_neighbours_per_period_beyond_the_terraces'": 4.0, "fall_in_the_step's_energy_by_relaxation_meV_per_period": 91, "slab": {"face": "(3 3 -2)", "atoms": {"Si": 48, "W": 23}, "thickness_in_the_terrace's_layers": 7.7, "cell_ang": [[4.532, 0.0, 0.0], [0.0, 11.945, 0.0], [0.0, 0.0, 29.3]], "upper_face's_atoms_that_lack_neighbours": ["Si at 2.27 8.96 23.10; 5 neighbours; moved by +0.00 +0.02 -0.20; bonds -1.6%", "Si at 0.00 7.58 23.00; 7 neighbours; moved by +0.00 -0.09 -0.05; bonds -1.5%", "W at 2.27 6.44 22.67; 8 neighbours; moved by +0.00 +0.05 -0.14; bonds -1.5%; d centre -2.50 eV", "Si at 0.00 5.14 22.59; 8 neighbours; moved by +0.00 +0.03 +0.03; bonds +0.1%", "Si at 2.27 3.80 22.34; 8 neighbours; moved by +0.00 -0.03 +0.02; bonds +0.4%", "W at 0.00 2.59 21.92; 8 neighbours; moved by +0.00 +0.04 -0.14; bonds -1.3%; d centre -2.34 eV", "Si at 2.27 1.31 21.87; 8 neighbours; moved by +0.00 +0.04 +0.05; bonds +0.5%", "Si at 0.00 11.94 21.63; 8 neighbours; moved by +0.00 +0.00 +0.06; bonds +0.5%", "Si at 0.00 9.43 21.28; 9 neighbours; moved by +0.00 +0.05 +0.20; bonds +1.4%", "W at 2.27 10.65 21.27; 9 neighbours; moved by +0.00 -0.01 -0.05; bonds -1.0%; d centre -2.61 eV"]}}}, {"ending": "the second, in which the atom with fewest neighbours is Si, with 5, and each period has no excess of either element", "step_energy_meV_per_period": {"r²SCAN+rVV10": 536, "PBEsol": 611, "RPBE": 387, "LDA": 637}, "step_energy_meV_per_ang": {"r²SCAN+rVV10": 118.0, "PBEsol": 134.8, "RPBE": 84.3, "LDA": 141.1}, "agreement": "The methods agree on its sign, and their range is 46% of their mean.", "changes_in_PBEsol's_energy_per_period_in_numerical_checks": {"a slab about 13 Å thick in place of 18": "+27 meV (4%)", "a k-mesh about 1.25 times as coarse each way": "+2 meV (0%)", "the two flat slabs of the nearest thicknesses in place of the line through all": "-16 meV (3%)"}, "trial_with_spin": "In r²SCAN+rVV10, on the relaxation's k-mesh and begun with 1 μB on each transition-metal atom, the thinner slab kept no moment over 0.05 μB.", "vicinal_face's_surface_energy_J_per_m2": {"r²SCAN+rVV10": 2.822, "PBEsol": 2.691, "RPBE": 2.205, "LDA": 2.755}, "vicinal_face's_work_function_eV": {"r²SCAN+rVV10": 4.5, "PBEsol": 4.53, "RPBE": 4.34, "LDA": 4.71}, "step_dipole_debye_per_period": {"r²SCAN+rVV10": -0.292, "PBEsol": -0.226, "RPBE": -0.248, "LDA": -0.219}, "change_in_PBEsol's_dipole_on_the_thinner_slab": "-0.023 debye (10%)", "in_PBEsol": {"missing_neighbours_per_period_beyond_the_terraces'": 4.0, "fall_in_the_step's_energy_by_relaxation_meV_per_period": 324, "slab": {"face": "(3 3 -2)", "atoms": {"Si": 48, "W": 24}, "thickness_in_the_terrace's_layers": 8.0, "cell_ang": [[4.532, 0.0, 0.0], [0.0, 11.945, 0.0], [0.0, 0.0, 29.6]], "upper_face's_atoms_that_lack_neighbours": ["Si at 1.13 9.26 23.75; 5 neighbours; moved by +0.00 -0.32 +0.17; bonds -0.1%", "W at 3.40 8.35 23.20; 7 neighbours; moved by +0.00 +0.04 -0.13; bonds -2.3%; d centre -2.35 eV", "Si at 1.13 7.00 23.07; 8 neighbours; moved by +0.00 -0.03 -0.01; bonds -1.1%", "Si at 3.40 5.75 22.81; 8 neighbours; moved by +0.00 +0.00 -0.02; bonds -0.2%", "W at 1.13 4.51 22.45; 8 neighbours; moved by +0.00 +0.04 -0.14; bonds -1.4%; d centre -2.40 eV", "Si at 3.40 3.22 22.37; 8 neighbours; moved by +0.00 +0.03 +0.03; bonds +0.4%", "Si at 1.13 1.90 22.15; 8 neighbours; moved by +0.00 -0.01 +0.05; bonds +0.5%", "W at 3.40 0.67 21.71; 8 neighbours; moved by +0.00 +0.04 -0.14; bonds -1.6%; d centre -2.41 eV", "Si at 1.13 11.36 21.66; 9 neighbours; moved by +0.00 +0.06 +0.06; bonds +1.5%", "Si at 3.40 10.08 21.48; 9 neighbours; moved by +0.00 +0.06 +0.13; bonds +0.5%"]}}}, {"ending": "the third, in which the atom with fewest neighbours is W, with 5, and each period has 1 fewer Si atom than the crystal and its terraces would have", "step_energy_meV_per_period": {"r²SCAN+rVV10": 1773, "PBEsol": 1857, "RPBE": 1512, "LDA": 1878}, "step_energy_meV_per_ang": {"r²SCAN+rVV10": 390.7, "PBEsol": 409.7, "RPBE": 329.7, "LDA": 415.8}, "agreement": "The methods agree on its sign, and their range is 21% of their mean.", "step_energy_at_the_W-rich_limit_meV_per_period": {"r²SCAN+rVV10": 1526, "PBEsol": 1522, "RPBE": 1280, "LDA": 1554}, "step_energy_at_the_Si-rich_limit_meV_per_period": {"r²SCAN+rVV10": 2020, "PBEsol": 2192, "RPBE": 1743, "LDA": 2202}, "changes_in_PBEsol's_energy_per_period_in_numerical_checks": {"a slab about 13 Å thick in place of 18": "+13 meV (1%)", "a k-mesh about 1.25 times as coarse each way": "+2 meV (0%)", "the two flat slabs of the nearest thicknesses in place of the line through all": "-16 meV (1%)"}, "trial_with_spin": "In r²SCAN+rVV10, on the relaxation's k-mesh and begun with 1 μB on each transition-metal atom, the thinner slab kept up to 0.08 μB on an atom, and changed in energy by +0 meV for each period of step, with its terrace and all that lies beneath.", "vicinal_face's_surface_energy_J_per_m2": {"r²SCAN+rVV10": 3.189, "PBEsol": 3.06, "RPBE": 2.531, "LDA": 3.125}, "vicinal_face's_work_function_eV": {"r²SCAN+rVV10": 4.05, "PBEsol": 4.11, "RPBE": 3.9, "LDA": 4.31}, "step_dipole_debye_per_period": {"r²SCAN+rVV10": 0.357, "PBEsol": 0.382, "RPBE": 0.396, "LDA": 0.352}, "change_in_PBEsol's_dipole_on_the_thinner_slab": "-0.021 debye (5%)", "in_PBEsol": {"missing_neighbours_per_period_beyond_the_terraces'": 4.0, "fall_in_the_step's_energy_by_relaxation_meV_per_period": 280, "slab": {"face": "(3 3 -2)", "atoms": {"W": 24, "Si": 46}, "thickness_in_the_terrace's_layers": 8.0, "cell_ang": [[4.532, 0.0, 0.0], [0.0, 11.945, 0.0], [0.0, 0.0, 29.1]], "upper_face's_atoms_that_lack_neighbours": ["W at 3.40 8.26 22.91; 5 neighbours; moved by +0.00 -0.05 -0.17; bonds -4.1%; d centre -2.08 eV", "Si at 1.13 7.11 22.84; 7 neighbours; moved by +0.00 +0.09 +0.01; bonds +0.0%", "Si at 3.40 5.75 22.54; 8 neighbours; moved by +0.00 +0.00 -0.04; bonds -0.4%", "W at 1.13 4.53 22.21; 8 neighbours; moved by +0.00 +0.06 -0.13; bonds -1.0%; d centre -2.36 eV", "Si at 3.40 3.24 22.13; 8 neighbours; moved by +0.00 +0.05 +0.04; bonds +0.7%", "Si at 1.13 1.89 21.89; 8 neighbours; moved by +0.00 -0.02 +0.05; bonds +0.6%", "W at 3.40 0.67 21.46; 8 neighbours; moved by +0.00 +0.04 -0.13; bonds -1.4%; d centre -2.38 eV", "Si at 1.13 11.37 21.39; 8 neighbours; moved by +0.00 +0.07 +0.05; bonds +0.2%", "Si at 3.40 10.05 21.22; 9 neighbours; moved by +0.00 +0.03 +0.12; bonds +0.6%", "W at 1.13 8.72 20.82; 9 neighbours; moved by +0.00 -0.01 -0.03; bonds -0.1%; d centre -2.68 eV"]}}}], "terrace's_surface_energy_J_per_m2": {"r²SCAN+rVV10": 2.713, "PBEsol": 2.556, "RPBE": 2.132, "LDA": 2.613}, "terrace's_work_function_eV": {"r²SCAN+rVV10": 4.3, "PBEsol": 4.38, "RPBE": 4.17, "LDA": 4.56}, "crystal's_formation_energy_eV_per_formula_unit": {"r²SCAN+rVV10": -0.99, "PBEsol": -1.34, "RPBE": -0.92, "LDA": -1.3}, "bulk_lattices_ang": {"r²SCAN+rVV10": {"a": 3.209, "c": 7.799}, "PBEsol": {"a": 3.204, "c": 7.819}, "RPBE": {"a": 3.242, "c": 7.893}, "LDA": {"a": 3.194, "c": 7.792}}, "doubts": ["Some of these results are doubtful; see the notes after them."], "notes_on_the_results": {"doubts": ["Of the first ending: A numerical check moves PBEsol's -109 meV by 28 meV, so the values may be off by about as much. The thinner slab moves PBEsol's dipole of -0.029 debye by 0.009, so the dipoles are only rough.", "The energy is negative in r²SCAN+rVV10, PBEsol, RPBE and LDA, by which the unreconstructed terrace may be unstable against forming steps."]}, "run_times": ["r²SCAN+rVV10 fit of a bulk lattice, in VASP, 3 runs (1 to 3 atoms): 93 to 1,597 s each on 16 vCPUs (AMD EPYC, Intel Xeon).", "PBEsol fit of a bulk lattice, in VASP, 3 runs (1 to 3 atoms): 35 to 336 s each on 16 vCPUs (AMD EPYC).", "RPBE fit of a bulk lattice, in VASP, 3 runs (1 to 3 atoms): 32 to 430 s each on 16 vCPUs (AMD EPYC).", "LDA fit of a bulk lattice, in VASP, 3 runs (1 to 3 atoms): 31 to 586 s each on 16 vCPUs (AMD EPYC, Intel Xeon).", "PBEsol relaxation of a slab, in VASP, 7 runs (33 to 72 atoms): 453 to 1,333 s each on 32 vCPUs (AMD EPYC).", "r²SCAN+rVV10 single point of a slab, in VASP, 8 runs (33 to 72 atoms): 254 to 5,245 s each on 32 vCPUs (AMD EPYC, Intel Xeon).", "PBEsol relaxation of a slab, in VASP, 7 runs (12 to 30 atoms): 367 to 2,693 s each on 16 vCPUs (AMD EPYC).", "r²SCAN+rVV10 single point of a slab, in VASP, 7 runs (12 to 30 atoms): 937 to 8,452 s each on 16 vCPUs (AMD EPYC, Intel Xeon).", "PBEsol single point of a slab, in VASP, 10 runs (33 to 72 atoms): 770 to 2,168 s each on 32 vCPUs (AMD EPYC, Intel Xeon).", "PBEsol single point of a slab, in VASP, 7 runs (12 to 30 atoms): 338 to 1,881 s each on 16 vCPUs (AMD EPYC).", "RPBE single point of a slab, in VASP, 4 runs (33 to 72 atoms): 1,084 to 2,511 s each on 32 vCPUs (AMD EPYC, Intel Xeon).", "RPBE single point of a slab, in VASP, 7 runs (12 to 30 atoms): 368 to 2,678 s each on 16 vCPUs (AMD EPYC, Intel Xeon).", "LDA single point of a slab, in VASP, 4 runs (33 to 72 atoms): 1,688 to 2,431 s each on 32 vCPUs (AMD EPYC).", "LDA single point of a slab, in VASP, 7 runs (12 to 30 atoms): 410 to 2,634 s each on 16 vCPUs (AMD EPYC)."]}